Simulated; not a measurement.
{"title": "HCl breaking the Si–O back bond of (*O)₂Si(OH)₂, on amorphous SiO₂ with 4.1 OH per nm², at site 2", "sort": "cleavage of a back bond", "process": "chemical etching, by neutral molecules or atoms in a vacuum, with no ions, light or solvent", "equation": "(*O)₂Si(OH)₂ + HCl(g) → (*O)SiCl(OH)₂ + *OH", "notation": "A star marks an atom that is bound to the rest of the solid, a dot a dangling bond, and (g) one molecule or atom in the gas.", "surface": "amorphous SiO₂ with 4.1 OH per nm². The values are those of this slab's site 2 alone, and a glass's other sites can differ widely, even with the same formula.", "molecules": ["HCl, hydrogen chloride"], "series": [{"series": "A molecule breaks one of a surface atom's bonds (the proton's relay: none; the surface: amorphous SiO₂ with 4.1 OH per nm²; the site: 2; the bond: to *O (a back bond); the atom's end groups: (OH)₂; the atom's bonds to the solid: 2)", "what_changes": "the etchant", "here": "HCl"}, {"series": "A molecule breaks one of a surface atom's bonds (the etchant: HCl; the proton's relay: none; the surface: amorphous SiO₂ with 4.1 OH per nm²; the site: 2; the bond: to *O (a back bond); the atom's bonds to the solid: 2)", "what_changes": "the atom's end groups", "here": "(OH)₂"}, {"series": "A molecule breaks one of a surface atom's bonds (the etchant: HCl; the proton's relay: none; the atom's end groups: (OH)₂; the atom's bonds to the solid: 2; the kind of bond: one to the solid)", "what_changes": "the surface and its site", "here": "amorphous SiO₂ with 4.1 OH per nm²; site 2; (*O)₂Si(OH)₂; bond to *O (a back bond)"}], "method": {"slab": "The slab was cut from a glass that the learned potential PET-MAD-S 1.6 quenched from the melt, and that r²SCAN+rVV10 relaxed to zero stress. Its lower part is held, and the cut bonds there are capped with H or OH. That potential chose which silanols to condense, and annealed the top, and r²SCAN+rVV10 then chose among several forms. For this record DFT relaxed all but the 34 held atoms of the slab's 101 (Si₂₉H₁₂O₆₀), in a periodic cell of 12.05 by 12.04 Å at 91° (1.45 nm²) that is 25 Å high.", "dft": "Plane-wave PAW DFT, with a cutoff of 540 eV (around which the plane waves fade out), the Γ point alone, Gaussian smearing of 0.01 eV and a dipole correction. Each gas is one molecule in a box, at the same cutoff. Structures were converged on r²SCAN+rVV10's own forces, to 0.03 eV/Å unless a doubt says otherwise, by our optimiser, in which a learned potential only chooses the next point. Each energy is then a single point with a search for lower electronic states, magnetic ones included. The values in HSE06-D3(BJ), rev-vdW-DF2, RPBE and ωB97M-V are such single points on r²SCAN+rVV10's structures, and not those methods' own minima or saddles. RPBE has no dispersion term, so can put a state that dispersion binds, as it does a large adsorbed molecule, far too high.", "search": "Paths were searched with the potential PET-MAD (PET-MAD-S 1.6, learned from r²SCAN without spin), with D3(BJ) added. From 2 choices of reacting atoms it relaxed 165 poses with the bonds half made, tried to climb from 18 of them to saddles, and drove the bonds from 16 other starts, and found 20 paths, repeats included. 8 of the lowest paths were then tried in DFT. The record gives one that runs downhill from the gas if there is one, and otherwise the lowest, preferring those without side reactions. Each saddle has a negative curvature in DFT, and was followed down on both sides. A lower path, or another reaction altogether, may exist. Any barrier between the gas and the path's start wasn't searched for in DFT. Beside those counts, a second search from 31 new starts, with another learned potential, offered DFT two further paths. DFT also relaxed an adsorbed form that was built from a like step's. That gave the adsorbed complex.", "clusters": "A value “on a cluster” is the slab's in ωB97M-V, plus the named method's less ωB97M-V's on H7ClO4Si2, which is cut from each structure around the reacting atoms, with H on its 4 cut bonds. A gas is its own cluster. Those runs are the DFT code's, all-electron and scalar-relativistic, with the functionals in x2c-TZVPPall with added diffuse functions, and with no counterpoise correction. CCSD(T) is on restricted Hartree–Fock orbitals, with a frozen core and frozen natural orbitals, in x2c-TZVPPall, and MP2 adds the step to x2c-QZVPPall with diffuse functions, without extrapolating. Whatever the cluster leaves out, such as most of a molecule's binding by dispersion, stays the hybrid's. As a test of the cut, the change from r²SCAN+rVV10 to ωB97M-V in the barrier differs by 0.09 eV between cluster and slab, or 5% of that value. The lowest product has a cluster of its own, around its reacting atoms and any other changed bonds, which is cut from the surface before the step too. No test of that cut is given.", "zero_point_terms": "They are harmonic, from the vibrations of 10 atoms at and around the reacting bonds, with all the others held.", "warnings": "The optimiser's points go through the program's interface for dynamics, which can warn of a trajectory's energy whenever the search jumps to an unrelated structure. A real change of electronic state at a given structure shows against its single point, and is then listed as a doubt."}, "known_errors": ["Where 17 saddles from the same search were set against experiments, mostly for small molecules on silicon and metals, r²SCAN+rVV10's energy from the gas was off by 0.38 eV on average (70% of their mean size), and too low in 16. Against seven measured activation energies of eliminations from silanes, halodisilanes and germanes in the gas, r²SCAN+rVV10 with zero-point terms was off by 0.18 eV on average (8%), and missed our mark on the changes between like reactions (0.28 eV off, or about 100% of their mean size). On those molecules ωB97M-V (7%) and CCSD(T) (5%) met our marks. The highest step of one atom's removal didn't predict the measured activation energies of eight whole etches of Si and SiO₂, and missed our mark. Three of those, all by halogens or their atoms, had a stage for which no path to a stable product was found, and the other five were off by 0.8 eV on average (about 80%).", "In a random 44 steps with a whole barrier, a harder search from another seed moved that by a mean 0.04 eV (3%), and lowered no highest saddle by over 0.05 eV, but in two it found only a barrier 0.3 or 0.5 eV (5 or 48%) higher. Of eight with a partial or stray path, it lowered one by 1.05 eV (75% of those barriers' mean). Of 11 with no barrier, it gave a saddle in one. ", "Energies are electronic ones, extrapolated to no smearing, with no zero-point, thermal or entropy terms and no spin–orbit coupling. They hold for this slab and coverage, and the slab's size wasn't varied for this case."], "doubts": ["This is one patch of 1.5 nm² of one glass, whose sites differ from each other and from other patches'. It has strained small rings, and hollows about 5 Å deep."], "reacting_bonds": {"mechanism_searched": "The reacting Si atom gains Cl, and the O atom from which it parts gains H.", "site_and_mechanism": "directly", "bonds_to_form": ["Si72–Cl102", "O60–H103"], "bonds_to_break": ["Cl102–H103", "Si72–O60"]}, "outcome": "One saddle was found on the path.", "values": [{"quantity": "barrier", "definition": "The energy of the saddle less that of the adsorbed complex. The path itself starts 0.22 eV above the latter, and no barrier between those two was calculated.", "eV": {"r²SCAN+rVV10": 1.65, "CCSD(T) on a cluster": 1.75, "HSE06-D3(BJ)": 1.68, "rev-vdW-DF2": 1.57, "RPBE": 1.66, "ωB97M-V": 1.6}, "agreement": "The slab's 4 methods with dispersion span 0.11 eV, or 7% of r²SCAN+rVV10's value.", "zero_point_term_to_add_eV": {"r²SCAN+rVV10": 0.06}}, {"quantity": "saddle's energy from the gas", "definition": "The energy of the saddle less that of the reactants apart. It's negative where the saddle lies below the gas's level.", "eV": {"r²SCAN+rVV10": 1.11, "CCSD(T) on a cluster": 1.32, "HSE06-D3(BJ)": 1.13, "rev-vdW-DF2": 1.06, "RPBE": 1.51, "ωB97M-V": 1.17}, "agreement": "The slab's 4 methods with dispersion agree on the sign, and span 0.11 eV, or 10% of r²SCAN+rVV10's value. RPBE, without dispersion, has the same sign as r²SCAN+rVV10.", "zero_point_term_to_add_eV": {"r²SCAN+rVV10": 0.12}}, {"quantity": "reverse barrier", "definition": "The energy of the saddle less that of the path's end.", "eV": {"r²SCAN+rVV10": 1.06, "CCSD(T) on a cluster": 1.16, "HSE06-D3(BJ)": 1.11, "rev-vdW-DF2": 1.06, "RPBE": 1.51, "ωB97M-V": 1.08}, "agreement": "The slab's 4 methods with dispersion span 0.05 eV, or 5% of r²SCAN+rVV10's value.", "zero_point_term_to_add_eV": {"r²SCAN+rVV10": 0.01}}, {"quantity": "adsorption energy", "definition": "The energy of the adsorbed complex less that of the reactants apart. It's negative where the gas binds, before it reacts. Only places near the reacting sites were searched.", "eV": {"r²SCAN+rVV10": -0.53, "CCSD(T) on a cluster": -0.43, "HSE06-D3(BJ)": -0.55, "rev-vdW-DF2": -0.51, "RPBE": -0.15, "ωB97M-V": -0.44}, "agreement": "The slab's 4 methods with dispersion agree on the sign, and span 0.11 eV, or 21% of r²SCAN+rVV10's value. RPBE, without dispersion, has the same sign as r²SCAN+rVV10.", "zero_point_term_to_add_eV": {"r²SCAN+rVV10": 0.06}}, {"quantity": "reaction energy", "definition": "The energy of the path's end less that of the reactants apart. It's negative where the step releases energy. The product is the minimum in which this path ends, and may not be the lowest.", "eV": {"r²SCAN+rVV10": 0.05, "CCSD(T) on a cluster": 0.16, "HSE06-D3(BJ)": 0.02, "rev-vdW-DF2": 0.0, "RPBE": 0.0, "ωB97M-V": 0.09}, "agreement": "The slab's 4 methods with dispersion span 0.09 eV.", "zero_point_term_to_add_eV": {"r²SCAN+rVV10": 0.11}}, {"quantity": "reaction energy to the lowest product found", "definition": "The same equation's energy, to the lowest product found, which was built from another halogen's product of this step, and relaxed by DFT. No path to that product was calculated. This case's series take this value. Its route or site: directly. In it O60 is bonded to H103 and Si46; Si72 is bonded to O94, O96, O70 and Cl102; Cl102 is bonded to Si72; H103 is bonded to O60.", "eV": {"r²SCAN+rVV10": -0.24, "CCSD(T) on a cluster": -0.13, "HSE06-D3(BJ)": -0.25, "rev-vdW-DF2": -0.28, "RPBE": -0.25, "ωB97M-V": -0.19}, "agreement": "The slab's 4 methods with dispersion agree on the sign, and span 0.09 eV, or 38% of r²SCAN+rVV10's value. RPBE, without dispersion, has the same sign as r²SCAN+rVV10."}], "rate_constants": {"about": "log₁₀ of rates in s⁻¹ over one saddle at one site, by harmonic transition-state theory. Each takes its method's energies, and r²SCAN+rVV10's quantum vibrations of the atoms that the zero-point terms cover, with those under 50 cm⁻¹ raised to that. The spread is that of the methods with dispersion. It isn't the whole error, since tunnelling, other paths, anharmonic motion and the other atoms' entropy are left out. None is given where a barrier is too low for the theory, or from a molecule that the method binds by under 3kT. They haven't been checked against measurements, and aren't rates of growth or etching.", "tables": [{"of": "From the gas over the saddle. It's for a free site and an ideal gas at 1 Torr, and holds while adsorbed molecules mostly desorb again. None is given where they would mostly fill the site.", "rates": [{"celsius": 25, "log10_per_second": {"r²SCAN+rVV10": -18.3, "CCSD(T) on a cluster": -21.8, "HSE06-D3(BJ)": -18.7, "rev-vdW-DF2": -17.5, "RPBE": -25.0, "ωB97M-V": -19.3}, "spread_in_decades": 4.3}, {"celsius": 250, "log10_per_second": {"r²SCAN+rVV10": -9.5, "CCSD(T) on a cluster": -11.5, "HSE06-D3(BJ)": -9.7, "rev-vdW-DF2": -9.0, "RPBE": -13.3, "ωB97M-V": -10.0}, "spread_in_decades": 2.5}, {"celsius": 600, "log10_per_second": {"r²SCAN+rVV10": -4.7, "CCSD(T) on a cluster": -5.9, "HSE06-D3(BJ)": -4.8, "rev-vdW-DF2": -4.4, "RPBE": -7.0, "ωB97M-V": -5.0}, "spread_in_decades": 1.5}]}, {"of": "From the adsorbed complex over the saddle. The molecule can desorb instead, so this doesn't rank gases by how readily they react.", "rates": [{"celsius": 25, "log10_per_second": {"r²SCAN+rVV10": -16.7, "CCSD(T) on a cluster": -18.5, "HSE06-D3(BJ)": -17.3, "rev-vdW-DF2": -15.4, "RPBE": -16.9, "ωB97M-V": -16.0}, "spread_in_decades": 3.1}, {"celsius": 250, "log10_per_second": {"r²SCAN+rVV10": -4.2, "CCSD(T) on a cluster": -5.3, "HSE06-D3(BJ)": -4.6, "rev-vdW-DF2": -3.5, "RPBE": null, "ωB97M-V": -3.8}, "spread_in_decades": 1.8}, {"celsius": 600, "log10_per_second": {"r²SCAN+rVV10": 2.4, "CCSD(T) on a cluster": 1.8, "HSE06-D3(BJ)": 2.2, "rev-vdW-DF2": 2.8, "RPBE": null, "ωB97M-V": 2.6}, "spread_in_decades": 1.0}]}, {"of": "Backwards from the path's end over the saddle.", "rates": [{"celsius": 25, "log10_per_second": {"r²SCAN+rVV10": -6.3, "CCSD(T) on a cluster": -8.0, "HSE06-D3(BJ)": -7.1, "rev-vdW-DF2": -6.2, "RPBE": -13.8, "ωB97M-V": -6.6}, "spread_in_decades": 1.8}, {"celsius": 250, "log10_per_second": {"r²SCAN+rVV10": 1.4, "CCSD(T) on a cluster": 0.4, "HSE06-D3(BJ)": 0.9, "rev-vdW-DF2": 1.4, "RPBE": -2.9, "ωB97M-V": 1.2}, "spread_in_decades": 1.0}, {"celsius": 600, "log10_per_second": {"r²SCAN+rVV10": 5.4, "CCSD(T) on a cluster": 4.8, "HSE06-D3(BJ)": 5.1, "rev-vdW-DF2": 5.4, "RPBE": 2.8, "ωB97M-V": 5.3}, "spread_in_decades": 0.6}]}]}, "notes": ["The search met a form of the surface 0.02 eV below the one that it began from, and energies count from the lower. A state that doesn't share that form may be too high by about as much."], "states": {"about": "All of these are r²SCAN+rVV10's, unless a key names another method. An atom's number is its place in the cell, and a bonded neighbour is any atom within about 1.3 times the sum of the covalent radii, which at a saddle can be a mere contact. Energies count from the surface before the step, with any arriving gas far away. An imaginary wavenumber is from DFT's curvature along a direction that the optimiser's model gave, so its size is a lower limit. Stiff vibrations are the harmonic ones above 1300 cm⁻¹, of the atoms around the reacting bonds alone. A slab's gap and edges are those of the whole thin slab at its k-points, surface states and underside included, so they aren't the material's own. Where a molecule has no bound empty level, its LUMO is a state of its box. The dipole is the whole cell's, and is positive where its positive end is on top.", "in_order": [{"state": "the surface before the step", "is": "a minimum", "lengths_Å": {"Si72–O60": 1.64}, "stiff_vibrations_per_cm": [3551, 3704], "bonded_neighbours_Å": {"O60": "Si46 1.61, Si72 1.64", "Si72": "O94 1.61, O96 1.61, O70 1.63, O60 1.64"}, "bader_charges_e": {"O60": -1.68, "Si72": 3.34}, "gap_eV": {"r²SCAN+rVV10": 6.19, "HSE06-D3(BJ)": 7.32}, "band_edges_from_the_vacuum_eV": {"r²SCAN+rVV10": {"highest_filled": -7.92, "lowest_empty": -1.73}, "HSE06-D3(BJ)": {"highest_filled": -8.86, "lowest_empty": -1.55}}, "dipole_e_Å": -0.34, "angles_deg": {"Si72–O60–Si46": 126}}, {"state": "the arriving gas", "is": "a molecule of HCl", "lengths_Å": {"Cl102–H103": 1.28}, "stiff_vibrations_per_cm": [2974], "bonded_neighbours_Å": {"Cl102": "H103 1.28", "H103": "Cl102 1.28"}, "bader_charges_e": {"Cl102": -0.29, "H103": 0.29}, "homo_lumo_gap_eV": {"r²SCAN+rVV10": 7.77, "HSE06-D3(BJ)": 8.29}}, {"state": "the adsorbed complex", "is": "a minimum off the path, the lowest that was found with the gas whole, which may lie at another site", "energy_eV": -0.53, "lengths_Å": {"Cl102–H103": 1.34, "H103–O100": 1.62, "Cl102–H93": 2.21}, "stiff_vibrations_per_cm": [2210, 3485, 3685], "bonded_neighbours_Å": {"H93": "O92 0.97", "O100": "H101 0.98, Si79 1.64", "Cl102": "H103 1.34", "H103": "Cl102 1.34"}, "bader_charges_e": {"H93": 0.63, "O100": -1.46, "Cl102": -0.45, "H103": 0.43, "sum over the atoms from the gas": -0.02}, "gap_eV": {"r²SCAN+rVV10": 6.24, "HSE06-D3(BJ)": 7.16}, "dipole_e_Å": -0.46}, {"state": "the path's start", "is": "a minimum", "energy_eV": -0.31, "lengths_Å": {"Si72–Cl102": 3.83, "O60–H103": 3.05, "Cl102–H103": 1.29, "Si72–O60": 1.64}}, {"state": "the saddle", "is": "a saddle", "energy_eV": 1.11, "lengths_Å": {"Si72–Cl102": 2.22, "O60–H103": 0.99, "Cl102–H103": 2.1, "Si72–O60": 2.13}, "angles_deg": {"H103–Cl102–Si72": 67, "O60–Si72–Cl102": 77, "Cl102–H103–O60": 118, "Si72–O60–H103": 94}, "imaginary_wavenumber_per_cm": 86, "stiff_vibrations_per_cm": [3372, 3595, 3622], "bonded_neighbours_Å": {"O60": "H103 0.99, Si46 1.66, Si72 2.13", "Si72": "O94 1.60, O96 1.64, O70 1.69, O60 2.13, Cl102 2.22", "Cl102": "Si72 2.22", "H103": "O60 0.99"}, "bader_charges_e": {"O60": -1.49, "Si72": 3.25, "Cl102": -0.75, "H103": 0.64, "sum over the atoms from the gas": -0.11}, "gap_eV": {"r²SCAN+rVV10": 5.12, "HSE06-D3(BJ)": 6.08}, "dipole_e_Å": -0.65}, {"state": "the path's end", "is": "a minimum", "energy_eV": 0.05, "lengths_Å": {"Si72–Cl102": 2.09, "O60–H103": 0.96, "Cl102–H103": 2.25, "Si72–O60": 3.88}, "stiff_vibrations_per_cm": [3515, 3739, 3794], "bonded_neighbours_Å": {"O60": "H103 0.96, Si46 1.60", "Si72": "O94 1.59, O96 1.61, O70 1.64, Cl102 2.09", "Cl102": "Si72 2.09", "H103": "O60 0.96"}, "bader_charges_e": {"O60": -1.46, "Si72": 3.27, "Cl102": -0.78, "H103": 0.62, "sum over the atoms from the gas": -0.16}, "gap_eV": {"r²SCAN+rVV10": 6.37, "HSE06-D3(BJ)": 7.47}, "dipole_e_Å": -0.52}]}, "structures": {"about": "Positions in Å of the reacting groups and the atoms that hold them, with the vacuum along +z. The minima and saddles are r²SCAN+rVV10's. The slab is periodic in its plane, so two bonded atoms may be printed a cell apart.", "the path's start": "Si46 7.65 7.08 11.97; O60 7.95 6.05 13.17; O70 9.71 7.18 14.76; Si72 8.23 6.47 14.74; O94 7.12 7.43 15.38; O96 8.33 5.11 15.63; Cl102 4.80 4.88 14.13; H103 5.76 4.05 13.87", "the saddle": "Si46 7.66 7.12 11.94; O60 7.94 5.97 13.10; O70 9.52 7.04 14.67; Si72 7.99 6.50 15.16; O94 7.38 7.85 15.80; O96 8.43 5.28 16.16; Cl102 5.98 5.59 14.93; H103 7.17 5.36 13.22", "the path's end": "Si46 7.63 7.03 11.96; O60 7.90 5.75 12.89; O70 9.69 7.07 15.00; Si72 8.76 7.32 16.33; O94 8.45 8.85 16.63; O96 9.44 6.68 17.64; Cl102 6.98 6.32 15.90; H103 7.72 5.82 13.83"}, "run_times": ["search for the lowest product with the learned potential PET-MAD and D3(BJ) (103 atoms): 656 s on 16 vCPUs (AMD EPYC).", "search for the step's paths with the learned potential PET-MAD and D3(BJ) (103 atoms): 1,893 s on 16 vCPUs (Intel Xeon).", "starts for a second search with the learned potential PET-MAD and D3(BJ) (103 atoms): 553 s on 8 vCPUs (AMD EPYC).", "searches for saddles and their ends with a learned potential, and not DFT (103 atoms): 59 s on one shared H100.", "single points on a second search's paths with the learned potential PET-MAD and D3(BJ) (103 atoms): 92 s on 4 vCPUs (Intel Xeon).", "r²SCAN+rVV10 relaxation, with the learned potential PET-MAD choosing the steps, 8 runs (101 to 103 atoms): 41 to 145 s each on 16 vCPUs (AMD EPYC, AMD EPYC 9755, Intel Xeon).", "r²SCAN+rVV10 single point, with a search for lower electronic states, 11 runs (101 to 103 atoms): 42 to 172 s each on 16 vCPUs (AMD EPYC, AMD EPYC 9755, Intel Xeon).", "r²SCAN+rVV10 relaxation of a molecule in the DFT code, with the learned potential PET-MAD choosing the steps (2 atoms): 11 s on 8 vCPUs (AMD EPYC).", "r²SCAN+rVV10 single point of a molecule in the DFT code, with a search for lower electronic states (2 atoms): 15 s on 8 vCPUs (AMD EPYC).", "r²SCAN+rVV10 search for saddles and their ends in the DFT code, with the learned potential PET-MAD choosing the steps (103 atoms): 1,299 s on 16 vCPUs (AMD EPYC).", "rev-vdW-DF2 single point, with a search for lower electronic states, 2 runs (101 to 103 atoms): 65 to 71 s each on 16 vCPUs (AMD EPYC 9755).", "RPBE single point, with a search for lower electronic states, 2 runs (101 to 103 atoms): 36 to 37 s each on 16 vCPUs (AMD EPYC 9755, Intel Xeon 6975P-C).", "HSE06-D3(BJ) single point, with a search for lower electronic states, 2 runs (101 to 103 atoms): 13 to 14 s each on one H100.", "ωB97M-V single point, with a search for lower electronic states, 2 runs (101 to 103 atoms): 22 s each on one H100.", "rev-vdW-DF2 single point of a molecule in the DFT code, with a search for lower electronic states (2 atoms): 12 s on 8 vCPUs (AMD EPYC).", "RPBE single point of a molecule in the DFT code, with a search for lower electronic states (2 atoms): 6 s on 8 vCPUs (AMD EPYC).", "HSE06-D3(BJ) single point of a molecule in the DFT code, with a search for lower electronic states (2 atoms): 14 s on 8 vCPUs (AMD EPYC).", "ωB97M-V single point of a molecule in the DFT code, with a search for lower electronic states (2 atoms): 33 s on 8 vCPUs (AMD EPYC).", "rev-vdW-DF2 single points on 3 structures in the DFT code, with a search for lower electronic states (103 atoms): 177 s on 16 vCPUs (AMD EPYC 9755).", "RPBE single points on 3 structures in the DFT code, with a search for lower electronic states (103 atoms): 123 s on 16 vCPUs (AMD EPYC 9755).", "HSE06-D3(BJ) single points on 3 structures in the DFT code, with a search for lower electronic states (103 atoms): 36 s on one H100.", "ωB97M-V single points on 3 structures in the DFT code, with a search for lower electronic states (103 atoms): 67 s on one H100.", "r²SCAN+rVV10 force constants by finite differences in the DFT code, 4 runs (101 to 103 atoms): 479 to 892 s each on 16 vCPUs (AMD EPYC, AMD EPYC 9755).", "r²SCAN+rVV10 force constants by finite differences in the DFT code (2 atoms): 27 s on 8 vCPUs (AMD EPYC).", "single points of a molecule or a capped cluster in HSE06-D3(BJ), ωB97M-V, r²SCAN+rVV10, in a triple-zeta basis, in the DFT code, 6 runs (2 to 14 atoms): 3 to 20 s each on 8 vCPUs (AMD EPYC, AMD EPYC 9755, Intel Xeon).", "CCSD(T) of a molecule or a capped cluster in a triple-zeta basis, with MP2 in a quadruple-zeta one, in the DFT code, 5 runs (12 to 14 atoms): 32 to 55 s each on 16 vCPUs (AMD EPYC, AMD EPYC 9755, Intel Xeon).", "CCSD(T) of a molecule or a capped cluster in a triple-zeta basis, with MP2 in a quadruple-zeta one, in the DFT code (2 atoms): 3 s on 8 vCPUs (AMD EPYC)."]}